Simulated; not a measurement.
{"material": "monolayer ZrSe₃ on As(0001)", "family": "contacts to monolayer semiconductors", "design": {"channel": "ZrSe3", "contact": "As", "face": null}, "system": "monolayer ZrSe₃ on As(0001)", "channel": "ZrSe₃", "contact": "As", "contact_structure": "arsenic type", "contact_face": "(0001)", "method": "One unstrained sheet on a slab of the contact, relaxed in r²SCAN+rVV10 by our DFT code, with 0.1 eV of Gaussian smearing, from a structure that the learned potential PET-MAD had chosen and relaxed. The free sheet's HSE06 band edges, with spin–orbit shifts from r²SCAN in VASP, are placed by the electrostatic potential at the sheet's innermost atoms. The values are the cells' weighted mean.", "check_against_measurements": {"summary": "Against published spectra of 18 monolayers on clean conductors (such as those of Bruix et al.), hole barriers were 0.20 eV off (root mean square, and 0.64 at worst), and the change from one channel to another 0.13 eV off, while three monolayer transistors' electron barriers (Xing et al. and Liu et al.) were 0.16 to 0.63 eV under the calculated ones. The change from one contact to another is much less sure: in those spectra it was 0.23 eV off, no better than predicting no change (0.20), and in devices, mostly of thicker flakes that were calculated as one sheet, it was 0.34 eV off against 0.42, a gain that rests on one laboratory's series, with only 5 of 14 large calculated changes measured at half their size or more. One more measured contact gave no result, as its relaxation didn't settle. A later comparison, with one spectrum each of MoSSe, WSSe, PtTe₂, phosphorene, arsenene and PbI₂ (such as that of Sakano et al.), was worse: their hole barriers were 0.38 eV off (0.73 for phosphorene), and a change of channel 0.41 eV, against 0.73 for predicting none. Beyond those, only the dichalcogenides of Mo and W, PtSe₂, InSe and GaSe were compared. The other properties, the metallic compounds and most of the other contacts weren't.", "properties": {"electron barrier": {"bar": "missed, with an error of 0.23 eV in a change of contact in spectra, against 0.20 for predicting no change, though it met the bar in devices and, over all the spectra, for a change of channel", "least_change_taken_as_resolved": "0.45 eV"}, "hole barrier": {"bar": "missed, with an error of 0.23 eV in a change of contact in spectra, against 0.20 for predicting no change, though it met the bar in devices and, over all the spectra, for a change of channel", "least_change_taken_as_resolved": "0.45 eV"}}, "failed": {"a barrier's change between two contacts, against spectra": "an error in a change of 0.23 eV, against a bar of 0.40 and 0.20 for predicting no change, though it beat that against devices"}}, "limits": "This is an ideal, clean and static contact to an undoped sheet, unlike a metal that is evaporated straight onto one. The free sheet's edges are moved rigidly, which leaves out the contact's screening of the gap and the mixing of their states. Barriers read from transistors can be far lower. Only pure Fe, Co and Ni have spin, and no charge density wave is looked for, though a contact's free top layer can relax into one. The sheet can shift one thin slab's work function by up to about 0.3 eV.", "definitions": "The electron barrier is the sheet's conduction edge less the Fermi level, and the hole barrier the Fermi level less its valence edge. The spacing is between the two facing planes of atoms. The work of separation parts the two without letting either relax.", "free_sheet": {"structure": "ZrSe₃ type", "lattice_A": [3.761, 5.448], "ionisation_energy_eV": 5.752, "electron_affinity_eV": 4.528}, "values": {"electron_barrier_eV": 0.414, "hole_barrier_eV": 0.81, "work_function_of_slab_underside_eV": 4.486, "vacuum_level_change_on_adding_sheet_eV": 0.47, "rigid_work_of_separation_J_per_m2": 0.29, "spacing_between_outer_planes_A": 3.357}, "cells": [{"contact_thickness": "6 planes", "contact_strains": [0.0207, -0.0157], "area_A2": 122.95, "weight": 0.5, "values": {"electron_barrier_eV": 0.416, "hole_barrier_eV": 0.808, "work_function_of_slab_underside_eV": 4.487, "vacuum_level_change_on_adding_sheet_eV": 0.472, "rigid_work_of_separation_J_per_m2": 0.288, "spacing_between_outer_planes_A": 3.36}, "largest_force_eV_per_A": 0.003, "structure_from_learned_potential": {"cell_A": [[3.761, 5.448, 0.0], [-15.044, 10.897, 0.0], [0.0, 0.0, 32.894]], "symbols": ["Zr", "Zr", "Se", "Se", "Se", "Se", "Se", "Se", "Zr", "Zr", "Se", "Se", "Se", "Se", "Se", "Se", "Zr", "Zr", "Se", "Se", "Se", "Se", "Se", "Se", "Zr", "Zr", "Se", "Se", "Se", "Se", "Se", "Se", "Zr", "Zr", "Se", "Se", "Se", "Se", "Se", "Se", "Zr", "Zr", "Se", "Se", "Se", "Se", "Se", "Se", "As", "As", "As", "As", "As", "As", "As", "As", "As", "As", "As", "As", "As", "As", "As", "As", "As", "As", "As", "As", "As", "As", "As", "As", "As", "As", "As", "As", "As", "As", "As", "As", "As", "As", "As", "As", "As", "As", "As", "As", "As", "As", "As", "As", "As", "As", "As", "As", "As", "As", "As", "As", "As", "As", "As", "As", "As", "As", "As", "As"], "positions_A": [[-11.311, 11.276, 24.226], [-9.425, 14.002, 21.261], [-11.282, 12.805, 19.65], [-9.436, 12.444, 25.874], [-11.331, 15.152, 19.596], [-9.43, 15.541, 25.845], [-11.311, 13.998, 23.229], [-9.432, 16.723, 22.23], [-7.549, 5.825, 24.25], [-5.671, 8.545, 21.289], [-7.523, 7.38, 19.616], [-5.672, 6.987, 25.894], [-7.543, 9.726, 19.644], [-5.67, 10.095, 25.868], [-7.554, 8.549, 23.253], [-5.665, 11.276, 22.252], [-7.549, 11.277, 24.242], [-5.666, 13.996, 21.27], [-7.526, 12.828, 19.602], [-5.672, 12.441, 25.889], [-7.541, 15.174, 19.618], [-5.673, 15.546, 25.855], [-7.55, 13.998, 23.238], [-5.66, 16.724, 22.241], [-3.79, 5.822, 24.25], [-1.919, 8.552, 21.281], [-3.777, 7.388, 19.612], [-1.906, 6.982, 25.884], [-3.823, 9.73, 19.648], [-1.907, 10.09, 25.872], [-3.788, 8.546, 23.26], [-1.908, 11.274, 22.255], [-0.028, 0.375, 24.226], [1.847, 3.1, 21.256], [-0.019, 1.952, 19.568], [1.852, 1.542, 25.867], [-0.066, 4.296, 19.649], [1.854, 4.639, 25.847], [-0.028, 3.097, 23.231], [1.852, 5.825, 22.234], [-0.029, 5.822, 24.231], [1.843, 8.546, 21.264], [-0.045, 7.368, 19.643], [1.852, 6.984, 25.872], [-0.058, 9.714, 19.605], [1.858, 10.086, 25.858], [-0.026, 8.548, 23.245], [1.842, 11.273, 22.247], [0.48, 3.831, 16.059], [0.073, 0.025, 16.04], [-2.51, 5.993, 16.241], [-2.882, 2.188, 16.13], [-5.583, 8.196, 16.316], [-5.933, 4.368, 16.298], [-8.636, 10.389, 16.169], [-9.004, 6.554, 16.251], [-11.619, 12.545, 16.047], [-12.008, 8.738, 16.096], [-10.358, 14.356, 14.762], [-10.734, 10.532, 14.801], [1.687, 5.664, 14.767], [-13.74, 12.732, 14.736], [-1.324, 7.843, 14.946], [-1.698, 4.04, 14.841], [-4.326, 9.995, 15.01], [-4.701, 6.199, 15.024], [-7.342, 12.163, 14.875], [-7.71, 8.353, 14.978], [-12.537, 14.529, 12.397], [-12.913, 10.715, 12.397], [-0.501, 5.812, 12.397], [-0.878, 1.998, 12.397], [-3.51, 7.991, 12.397], [-3.886, 4.177, 12.397], [-6.519, 10.17, 12.397], [-6.895, 6.356, 12.397], [-9.528, 12.349, 12.397], [-9.904, 8.536, 12.397], [-12.035, 8.717, 11.103], [-8.65, 10.352, 11.103], [-15.044, 10.896, 11.103], [-11.659, 12.531, 11.103], [-3.009, 2.179, 11.103], [0.376, 3.814, 11.103], [-6.018, 4.359, 11.103], [-2.633, 5.993, 11.103], [-9.027, 6.538, 11.103], [-5.642, 8.172, 11.103], [-10.406, 14.347, 8.303], [-10.782, 10.533, 8.303], [1.63, 5.63, 8.303], [-13.791, 12.713, 8.303], [-1.379, 7.809, 8.303], [-1.755, 3.995, 8.303], [-4.388, 9.988, 8.303], [-4.764, 6.175, 8.303], [-7.397, 12.168, 8.303], [-7.773, 8.354, 8.303], [-9.904, 8.536, 7.0], [-6.519, 10.17, 7.0], [-12.913, 10.715, 7.0], [-9.528, 12.349, 7.0], [-0.878, 1.998, 7.0], [-12.537, 14.529, 7.0], [-3.886, 4.177, 7.0], [-0.501, 5.812, 7.0], [-6.895, 6.356, 7.0], [-3.51, 7.991, 7.0]]}, "structure_after_dft": {"cell_A": [[3.761, 5.448, 0.0], [-15.044, 10.897, 0.0], [0.0, 0.0, 32.894]], "symbols": ["Zr", "Zr", "Se", "Se", "Se", "Se", "Se", "Se", "Zr", "Zr", "Se", "Se", "Se", "Se", "Se", "Se", "Zr", "Zr", "Se", "Se", "Se", "Se", "Se", "Se", "Zr", "Zr", "Se", "Se", "Se", "Se", "Se", "Se", "Zr", "Zr", "Se", "Se", "Se", "Se", "Se", "Se", "Zr", "Zr", "Se", "Se", "Se", "Se", "Se", "Se", "As", "As", "As", "As", "As", "As", "As", "As", "As", "As", "As", "As", "As", "As", "As", "As", "As", "As", "As", "As", "As", "As", "As", "As", "As", "As", "As", "As", "As", "As", "As", "As", "As", "As", "As", "As", "As", "As", "As", "As", "As", "As", "As", "As", "As", "As", "As", "As", "As", "As", "As", "As", "As", "As", "As", "As", "As", "As", "As", "As"], "positions_A": [[-11.308, 11.273, 23.995], [-9.42, 14.0, 21.051], [-11.296, 12.784, 19.482], [-9.429, 12.449, 25.627], [-11.315, 15.162, 19.407], [-9.427, 15.547, 25.627], [-11.308, 13.999, 23.034], [-9.432, 16.719, 22.012], [-7.546, 5.824, 24.001], [-5.664, 8.545, 21.06], [-7.53, 7.362, 19.42], [-5.665, 6.997, 25.63], [-7.525, 9.742, 19.444], [-5.666, 10.098, 25.631], [-7.549, 8.548, 23.039], [-5.664, 11.274, 22.017], [-7.545, 11.274, 24.002], [-5.66, 13.994, 21.044], [-7.544, 12.808, 19.413], [-5.664, 12.446, 25.634], [-7.534, 15.188, 19.423], [-5.668, 15.549, 25.629], [-7.54, 13.996, 23.034], [-5.66, 16.72, 22.016], [-3.787, 5.821, 23.999], [-1.913, 8.555, 21.044], [-3.788, 7.366, 19.415], [-1.904, 6.995, 25.624], [-3.806, 9.746, 19.432], [-1.905, 10.097, 25.633], [-3.782, 8.546, 23.04], [-1.906, 11.271, 22.014], [-0.028, 0.374, 23.998], [1.852, 3.094, 21.05], [-0.028, 1.921, 19.387], [1.854, 1.55, 25.626], [-0.037, 4.3, 19.456], [1.851, 4.648, 25.624], [-0.033, 3.094, 23.03], [1.857, 5.82, 22.009], [-0.028, 5.821, 23.989], [1.847, 8.541, 21.041], [-0.05, 7.344, 19.447], [1.849, 6.996, 25.623], [-0.027, 9.724, 19.39], [1.857, 10.095, 25.625], [-0.029, 8.548, 23.029], [1.846, 11.27, 22.009], [0.498, 3.846, 15.998], [0.105, 0.048, 15.984], [-2.502, 6.028, 16.131], [-2.875, 2.224, 16.056], [-5.558, 8.223, 16.163], [-5.915, 4.4, 16.156], [-8.602, 10.404, 16.069], [-8.97, 6.574, 16.125], [-11.588, 12.568, 15.972], [-11.974, 8.756, 16.009], [-10.333, 14.384, 14.689], [-10.709, 10.556, 14.713], [1.716, 5.686, 14.717], [-13.714, 12.754, 14.668], [-1.291, 7.865, 14.826], [-1.667, 4.062, 14.759], [-4.302, 10.025, 14.854], [-4.672, 6.226, 14.872], [-7.319, 12.187, 14.765], [-7.694, 8.381, 14.84], [-12.537, 14.529, 12.454], [-12.913, 10.715, 12.454], [-0.501, 5.812, 12.454], [-0.878, 1.998, 12.454], [-3.51, 7.991, 12.454], [-3.886, 4.177, 12.454], [-6.519, 10.17, 12.454], [-6.895, 6.356, 12.454], [-9.528, 12.349, 12.454], [-9.904, 8.536, 12.454], [-12.035, 8.717, 11.179], [-8.65, 10.352, 11.179], [-15.044, 10.896, 11.179], [-11.659, 12.531, 11.179], [-3.009, 2.179, 11.179], [0.376, 3.814, 11.179], [-6.018, 4.359, 11.179], [-2.633, 5.993, 11.179], [-9.027, 6.538, 11.179], [-5.642, 8.172, 11.179], [-10.406, 14.347, 8.866], [-10.782, 10.533, 8.866], [1.63, 5.63, 8.866], [-13.791, 12.713, 8.866], [-1.379, 7.809, 8.866], [-1.755, 3.995, 8.866], [-4.388, 9.988, 8.866], [-4.764, 6.175, 8.866], [-7.397, 12.168, 8.866], [-7.773, 8.354, 8.866], [-9.904, 8.536, 7.572], [-6.519, 10.17, 7.572], [-12.913, 10.715, 7.572], [-9.528, 12.349, 7.572], [-0.878, 1.998, 7.572], [-12.537, 14.529, 7.572], [-3.886, 4.177, 7.572], [-0.501, 5.812, 7.572], [-6.895, 6.356, 7.572], [-3.51, 7.991, 7.572]]}}, {"contact_thickness": "8 planes", "contact_strains": [0.0207, -0.0157], "area_A2": 122.95, "weight": 0.5, "values": {"electron_barrier_eV": 0.412, "hole_barrier_eV": 0.812, "work_function_of_slab_underside_eV": 4.485, "vacuum_level_change_on_adding_sheet_eV": 0.469, "rigid_work_of_separation_J_per_m2": 0.292, "spacing_between_outer_planes_A": 3.353}, "largest_force_eV_per_A": 0.018, "structure_from_learned_potential": {"cell_A": [[3.761, 5.448, 0.0], [-15.044, 10.897, 0.0], [0.0, 0.0, 37.014]], "symbols": ["Zr", "Zr", "Se", "Se", "Se", "Se", "Se", "Se", "Zr", "Zr", "Se", "Se", "Se", "Se", "Se", "Se", "Zr", "Zr", "Se", "Se", "Se", "Se", "Se", "Se", "Zr", "Zr", "Se", "Se", "Se", "Se", "Se", "Se", "Zr", "Zr", "Se", "Se", "Se", "Se", "Se", "Se", "Zr", "Zr", "Se", "Se", "Se", "Se", "Se", "Se", "As", "As", "As", "As", "As", "As", "As", "As", "As", "As", "As", "As", "As", "As", "As", "As", "As", "As", "As", "As", "As", "As", "As", "As", "As", "As", "As", "As", "As", "As", "As", "As", "As", "As", "As", "As", "As", "As", "As", "As", "As", "As", "As", "As", "As", "As", "As", "As", "As", "As", "As", "As", "As", "As", "As", "As", "As", "As", "As", "As", "As", "As", "As", "As", "As", "As", "As", "As", "As", "As", "As", "As", "As", "As", "As", "As", "As", "As", "As", "As"], "positions_A": [[-16.119, 21.532, 28.364], [-14.235, 24.254, 25.394], [-16.097, 23.085, 23.729], [-14.243, 22.698, 30.01], [-16.108, 25.431, 23.744], [-14.242, 25.804, 29.98], [-16.116, 24.255, 27.362], [-14.23, 26.981, 26.364], [-12.359, 16.079, 28.369], [-10.489, 18.811, 25.401], [-12.351, 17.646, 23.741], [-10.473, 17.241, 30.003], [-12.396, 19.99, 23.773], [-10.477, 20.347, 29.992], [-12.358, 18.804, 27.381], [-10.479, 21.532, 26.376], [-12.358, 21.53, 28.374], [-10.482, 24.253, 25.413], [-12.331, 23.085, 23.741], [-10.475, 22.692, 30.014], [-12.355, 25.43, 23.762], [-10.481, 25.8, 29.991], [-12.361, 24.254, 27.378], [-10.473, 26.981, 26.375], [-8.597, 16.08, 28.351], [-6.728, 18.804, 25.386], [-8.614, 17.625, 23.763], [-6.718, 17.244, 29.992], [-8.628, 19.971, 23.721], [-6.709, 20.344, 29.978], [-8.599, 18.806, 27.365], [-6.727, 21.532, 26.366], [-4.836, 10.636, 28.35], [-2.95, 13.364, 25.385], [-4.805, 12.168, 23.77], [-2.961, 11.805, 29.994], [-4.853, 14.514, 23.717], [-2.954, 14.904, 29.97], [-4.835, 13.359, 27.353], [-2.955, 16.084, 26.353], [-4.836, 16.082, 28.348], [-2.959, 18.805, 25.379], [-4.828, 17.658, 23.693], [-2.958, 17.25, 29.988], [-4.869, 20.0, 23.778], [-2.954, 20.347, 29.967], [-4.838, 18.803, 27.352], [-2.955, 21.532, 26.355], [0.473, 3.826, 20.429], [0.13, -0.0, 20.359], [-2.603, 6.014, 20.399], [-2.937, 2.202, 20.458], [-5.612, 8.195, 20.217], [-5.998, 4.397, 20.306], [-8.574, 10.371, 20.155], [-8.981, 6.554, 20.163], [-11.529, 12.539, 20.242], [-11.93, 8.734, 20.174], [-10.345, 14.393, 18.955], [-10.721, 10.564, 18.881], [1.697, 5.659, 19.151], [-13.734, 12.751, 19.065], [-1.305, 7.809, 19.123], [-1.688, 4.009, 19.154], [-4.329, 9.987, 18.926], [-4.697, 6.168, 19.012], [-7.344, 12.185, 18.855], [-7.718, 8.361, 18.875], [-12.537, 14.529, 16.485], [-12.913, 10.715, 16.485], [-0.501, 5.812, 16.485], [-0.878, 1.998, 16.485], [-3.51, 7.991, 16.485], [-3.886, 4.177, 16.485], [-6.519, 10.17, 16.485], [-6.895, 6.356, 16.485], [-9.528, 12.349, 16.485], [-9.904, 8.536, 16.485], [-12.035, 8.717, 15.19], [-8.65, 10.352, 15.19], [-15.044, 10.896, 15.19], [-11.659, 12.531, 15.19], [-3.009, 2.179, 15.19], [0.376, 3.814, 15.19], [-6.018, 4.359, 15.19], [-2.633, 5.993, 15.19], [-9.027, 6.538, 15.19], [-5.642, 8.172, 15.19], [-10.406, 14.347, 12.391], [-10.782, 10.533, 12.391], [1.63, 5.63, 12.391], [-13.791, 12.713, 12.391], [-1.379, 7.809, 12.391], [-1.755, 3.995, 12.391], [-4.388, 9.988, 12.391], [-4.764, 6.175, 12.391], [-7.397, 12.168, 12.391], [-7.773, 8.354, 12.391], [-9.904, 8.536, 11.092], [-6.519, 10.17, 11.092], [-12.913, 10.715, 11.092], [-9.528, 12.349, 11.092], [-0.878, 1.998, 11.092], [-12.537, 14.529, 11.092], [-3.886, 4.177, 11.092], [-0.501, 5.812, 11.092], [-6.895, 6.356, 11.092], [-3.51, 7.991, 11.092], [-12.035, 8.717, 8.302], [-8.65, 10.352, 8.302], [-15.044, 10.896, 8.302], [-11.659, 12.531, 8.302], [-3.009, 2.179, 8.302], [0.376, 3.814, 8.302], [-6.018, 4.359, 8.302], [-2.633, 5.993, 8.302], [-9.027, 6.538, 8.302], [-5.642, 8.172, 8.302], [-7.773, 8.354, 7.0], [-4.388, 9.988, 7.0], [-10.782, 10.533, 7.0], [-7.397, 12.168, 7.0], [-13.791, 12.713, 7.0], [-10.406, 14.347, 7.0], [-1.755, 3.995, 7.0], [1.63, 5.63, 7.0], [-4.764, 6.175, 7.0], [-1.379, 7.809, 7.0]]}, "structure_after_dft": {"cell_A": [[3.761, 5.448, 0.0], [-15.044, 10.897, 0.0], [0.0, 0.0, 37.014]], "symbols": ["Zr", "Zr", "Se", "Se", "Se", "Se", "Se", "Se", "Zr", "Zr", "Se", "Se", "Se", "Se", "Se", "Se", "Zr", "Zr", "Se", "Se", "Se", "Se", "Se", "Se", "Zr", "Zr", "Se", "Se", "Se", "Se", "Se", "Se", "Zr", "Zr", "Se", "Se", "Se", "Se", "Se", "Se", "Zr", "Zr", "Se", "Se", "Se", "Se", "Se", "Se", "As", "As", "As", "As", "As", "As", "As", "As", "As", "As", "As", "As", "As", "As", "As", "As", "As", "As", "As", "As", "As", "As", "As", "As", "As", "As", "As", "As", "As", "As", "As", "As", "As", "As", "As", "As", "As", "As", "As", "As", "As", "As", "As", "As", "As", "As", "As", "As", "As", "As", "As", "As", "As", "As", "As", "As", "As", "As", "As", "As", "As", "As", "As", "As", "As", "As", "As", "As", "As", "As", "As", "As", "As", "As", "As", "As", "As", "As", "As", "As"], "positions_A": [[-16.115, 21.53, 27.935], [-14.229, 24.25, 24.976], [-16.116, 23.066, 23.343], [-14.234, 22.702, 29.567], [-16.099, 25.445, 23.357], [-14.238, 25.805, 29.562], [-16.11, 24.252, 26.966], [-14.229, 26.976, 25.948], [-12.357, 16.077, 27.932], [-10.484, 18.811, 24.976], [-12.363, 17.626, 23.347], [-10.474, 17.25, 29.557], [-12.377, 20.004, 23.369], [-10.475, 20.353, 29.565], [-12.352, 18.802, 26.972], [-10.476, 21.527, 25.947], [-12.355, 21.528, 27.934], [-10.474, 24.25, 24.994], [-12.34, 23.066, 23.352], [-10.474, 22.701, 29.564], [-12.334, 25.445, 23.372], [-10.475, 25.802, 29.564], [-12.358, 24.252, 26.972], [-10.473, 26.978, 25.95], [-8.597, 16.077, 27.92], [-6.722, 18.798, 24.973], [-8.62, 17.604, 23.376], [-6.72, 17.252, 29.555], [-8.597, 19.982, 23.323], [-6.712, 20.35, 29.556], [-8.599, 18.805, 26.96], [-6.724, 21.527, 25.941], [-4.833, 10.633, 27.927], [-2.944, 13.361, 24.982], [-4.819, 12.145, 23.413], [-2.955, 11.809, 29.56], [-4.837, 14.521, 23.333], [-2.952, 14.906, 29.558], [-4.832, 13.359, 26.965], [-2.956, 16.08, 25.943], [-4.835, 16.079, 27.929], [-2.955, 18.8, 24.98], [-4.836, 17.631, 23.316], [-2.954, 17.255, 29.557], [-4.844, 20.008, 23.394], [-2.957, 20.352, 29.554], [-4.84, 18.798, 26.961], [-2.951, 21.526, 25.939], [0.484, 3.847, 20.088], [0.133, 0.025, 20.053], [-2.575, 6.021, 20.074], [-2.92, 2.22, 20.105], [-5.585, 8.202, 19.959], [-5.97, 4.404, 20.024], [-8.551, 10.391, 19.922], [-8.961, 6.57, 19.917], [-11.526, 12.569, 19.98], [-11.92, 8.743, 19.926], [-10.32, 14.403, 18.682], [-10.698, 10.579, 18.649], [1.72, 5.675, 18.804], [-13.705, 12.76, 18.753], [-1.302, 7.83, 18.792], [-1.671, 4.025, 18.799], [-4.318, 10.001, 18.668], [-4.69, 6.185, 18.718], [-7.324, 12.197, 18.608], [-7.704, 8.38, 18.633], [-12.537, 14.529, 16.395], [-12.913, 10.715, 16.395], [-0.501, 5.812, 16.395], [-0.878, 1.998, 16.395], [-3.51, 7.991, 16.395], [-3.886, 4.177, 16.395], [-6.519, 10.17, 16.395], [-6.895, 6.356, 16.395], [-9.528, 12.349, 16.395], [-9.904, 8.536, 16.395], [-12.035, 8.717, 15.121], [-8.65, 10.352, 15.121], [-15.044, 10.896, 15.121], [-11.659, 12.531, 15.121], [-3.009, 2.179, 15.121], [0.376, 3.814, 15.121], [-6.018, 4.359, 15.121], [-2.633, 5.993, 15.121], [-9.027, 6.538, 15.121], [-5.642, 8.172, 15.121], [-10.406, 14.347, 12.811], [-10.782, 10.533, 12.811], [1.63, 5.63, 12.811], [-13.791, 12.713, 12.811], [-1.379, 7.809, 12.811], [-1.755, 3.995, 12.811], [-4.388, 9.988, 12.811], [-4.764, 6.175, 12.811], [-7.397, 12.168, 12.811], [-7.773, 8.354, 12.811], [-9.904, 8.536, 11.538], [-6.519, 10.17, 11.538], [-12.913, 10.715, 11.538], [-9.528, 12.349, 11.538], [-0.878, 1.998, 11.538], [-12.537, 14.529, 11.538], [-3.886, 4.177, 11.538], [-0.501, 5.812, 11.538], [-6.895, 6.356, 11.538], [-3.51, 7.991, 11.538], [-12.035, 8.717, 9.221], [-8.65, 10.352, 9.221], [-15.044, 10.896, 9.221], [-11.659, 12.531, 9.221], [-3.009, 2.179, 9.221], [0.376, 3.814, 9.221], [-6.018, 4.359, 9.221], [-2.633, 5.993, 9.221], [-9.027, 6.538, 9.221], [-5.642, 8.172, 9.221], [-7.773, 8.354, 7.929], [-4.388, 9.988, 7.929], [-10.782, 10.533, 7.929], [-7.397, 12.168, 7.929], [-13.791, 12.713, 7.929], [-10.406, 14.347, 7.929], [-1.755, 3.995, 7.929], [1.63, 5.63, 7.929], [-4.764, 6.175, 7.929], [-1.379, 7.809, 7.929]]}}], "run_times": ["starting structure from the learned potential PET-MAD, 2 runs (108 to 128 atoms): 78 to 94 s each on 16 vCPUs (AMD EPYC, Intel Xeon).", "r²SCAN+rVV10 relaxation in our DFT code, 2 runs (108 to 128 atoms): 1,656 to 1,674 s each on 60 vCPUs (AMD EPYC, Intel Xeon).", "r²SCAN+rVV10 single point in our DFT code, 2 runs (108 to 128 atoms): 112 to 234 s each on 60 vCPUs (AMD EPYC).", "r²SCAN+rVV10 single points on the whole and its two parts in our DFT code, 2 runs (108 to 128 atoms): 267 to 342 s each on 60 vCPUs (Intel Xeon)."]}